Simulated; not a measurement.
{"formula": "CaSc2Co9", "space_group": "R-3m", "property": "magnetic ground state among collinear orders", "method": {"name": "r²SCAN", "program": "dft", "known_error": "On metals of V to Ni other than oxides and halides in our tests, it told rightly whether a magnet has a net moment or is an antiferromagnet in 82 of 96, made strong magnets' net moments 14% too large on average, and gave moments to 13 of 22 that have no magnetic order. Its competing phases and elements may have used any of our builds. Put on one zero, their energies agreed within 0.13 meV per atom in nine of ten, but about one magnetic run in fifty ended in another state."}, "notes": ["The moments are spins alone, and a site's is that within a sphere whose radius is about 0.4 of its atom's shortest bond.", "A label such as Co1 counts that element's sites, in the structure's order.", "Moments that are too large can reverse the polarisation's sign, as they do in iron.", "r²SCAN puts the magnetic metals Cr, Fe and Co too low in energy beside many of their compounds, so one that has been made can seem unstable, most of all where that element is among its competing phases.", "In our tests r²SCAN made most magnetic metals' net moments too large, a few by over half. A weak moment can be several times too large, and even a large one may not be real."], "caution": "Some of these results are doubtful; see the notes after them.", "structure": {"cell": {"a": 4.956, "c": 23.255}, "sites": [["Ca", "3a", 0, 0, 0], ["Sc", "6c", 0, 0, 0.1425], ["Co", "3b", 0, 0, 0.5], ["Co", "6c", 0, 0, 0.3334], ["Co", "18h", 0.1655, 0.8345, 0.2491]], "relaxed_in": "r²SCAN", "starting_structure": "a calculated one from the Alexandria database"}, "values": {"magnetic_order": "ferromagnetic", "kind_of_order_is_decided_in_this_method": true, "net_moment_μB_per_formula_unit": 13.13, "magnetisation_T": 0.93, "site_moments_μB": {"Ca": -0.13, "Sc": -0.44, "Co1": 1.85, "Co2": 1.96, "Co3": 1.74}, "spin_polarisation_at_fermi_level_percent": -58, "list_of_orders": [{"order": "parallel spins", "energy_meV_per_magnetic_atom": 0}, {"order": "spins opposed in none of the Co1–Co3 pairs at 2.40 Å, half of the Co2–Co3 pairs at 2.43 Å and all of the Co1–Co2 pairs at 3.87 Å", "energy_meV_per_magnetic_atom": 129}, {"order": "spins opposed in none of the Co1–Co3 pairs at 2.40 Å, half of the Co2–Co3 pairs at 2.43 Å and none of the Co1–Co2 pairs at 3.87 Å", "energy_meV_per_magnetic_atom": 135}]}, "ground_state": {"method": "r²SCAN", "program": "dft", "energy_above_hull_meV_per_atom": 34}, "notes_on_the_results": {"notes": ["By their coarse meshes of k-points, the list's energies can be several meV off.", "The polarisation is averaged over about 0.1 eV, and is negative since it favours the minority spin.", "The opposed moments on Sc are too small to count in the order's name, and over 0.5 μB they would make it ferrimagnetic.", "This is the lowest state found from 13 collinear starts. The list's distances and energies, per Co, are from rougher runs with fewer k-points, on the structure relaxed from parallel spins. With the two compared states relaxed and with the full k-points, the best other state lies 102 meV per Co higher. The list leaves out further states, from +183 up."]}}